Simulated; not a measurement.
{"formula": "SrY2Al9", "space_group": "R-3m", "property": "Bader charges", "method": {"name": "r²SCAN, with Bader's analysis of the density", "program": "our DFT code", "known_error": "In our tests on over 100 crystals, our DFT code's and VASP's mean charges of an element differed by 0.01 e in the median, and by about 0.3 e at most, in perchlorates, where our DFT code's match a calculation with all the electrons."}, "notes": ["Sites are numbered by element in the order of the structure's list, and are given only where an element's atoms differ by 0.05 e or more.", "A Bader charge is not an oxidation state: in a salt it's usually smaller, and in an alloy it also counts how the atoms share the space.", "Our own script averages the atoms' charges, and gives any maximum of the density on a bond between two like atoms of a non-metal or metalloid to those atoms.", "Electrons between the atoms, as in an electride, count as an atom's unless the density has a maximum there."], "structure": {"cell": {"a": 5.652, "c": 26.322}, "sites": [["Sr", "3a", 0, 0, 0], ["Y", "6c", 0, 0, 0.1424], ["Al", "3b", 0, 0, 0.5], ["Al", "6c", 0, 0, 0.3361], ["Al", "18h", 0.1627, 0.8373, 0.2486]], "relaxed_in": "r²SCAN", "starting_structure": "a calculated one from the Alexandria database"}, "values": {"mean_charges_e": {"Sr": 1.25, "Y": 1.4, "Al": -0.45}, "charges_of_unlike_sites_e": {"Al1": -0.5, "Al2": -0.47, "Al3": -0.44}, "mean_basin_volumes_Å3": {"Sr": 18.9, "Y": 17.5, "Al": 21.0}}, "ground_state": {"method": "r²SCAN", "program": "our DFT code", "energy_above_hull_meV_per_atom": 43, "magnetic_order": "none"}, "run_times": {"this_property": ["Our DFT code, r²SCAN single point with Bader charges (12 atoms, 392 k-points): 22 s on 4 vCPUs (AMD EPYC)."]}}